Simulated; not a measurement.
{"formula": "Cd2PuO5", "space_group": "Cmcm", "property": "electric field gradients and quadrupole couplings", "method": {"name": "r²SCAN+U (U = 1 eV on Pu)", "program": "dft", "known_error": "In our tests on 74 crystals, none a known magnet or with a U, 83 quadrupole couplings lay typically 10% from the measured ones, but small ones can be far off, and in four salts with nearly degenerate d orbitals Fe's Mössbauer splittings were mostly 1.6 to 3 times too large."}, "notes": ["The gradients are for atoms at rest. Vzz is the tensor's principal value of largest size. A coupling is the size of eQVzz/h, for the isotope's tabulated quadrupole moment Q (Stone, IAEA, INDC(NDS)-0833, 2021). A site's number counts its element's sites in the structure's order.", "Spin–orbit coupling is left out, which can move the gradients at and beside Pu. In our tests it moved some heavy elements' by next to nothing, and Bi's in Bi₂Se₃ by over half.", "The gradients are those of the magnetic state, whose order, uneven filling of the orbitals or slight distortion can give a site a gradient or an asymmetry that the structure's symmetry forbids. Where it makes a site's atoms differ, the largest is given. An NQR line leaves out the hyperfine field of that order, which would split it.", "The remaining notes are on the crystal's structure and ground state.", "With spin–orbit coupling a gap in r²SCAN+U is usually too narrow, so it needn't be nearer the real one than the gap without.", "r²SCAN+U can choose the wrong magnetic order, or give one to a crystal that really has none."], "caution": "Some of these results are doubtful; see the notes after them.", "values": {"sites": {"Cd": {"Vzz_1e21_V_per_m2": 5.35, "asymmetry": 0.01}, "Pu": {"Vzz_1e21_V_per_m2": null}, "O1": {"Vzz_1e21_V_per_m2": 0.79, "asymmetry": 0.99, "isotope": "17O", "quadrupole_coupling_size_MHz": 0.489, "highest_NQR_line_MHz": 0.13}, "O2": {"Vzz_1e21_V_per_m2": 5.65, "asymmetry": 0.14, "Vzz_axis": "at 12° to its shortest bond (to Pu)", "isotope": "17O", "quadrupole_coupling_size_MHz": 3.5, "highest_NQR_line_MHz": 1.04}, "O3": {"Vzz_1e21_V_per_m2": -5.18, "asymmetry": 0.18, "Vzz_axis": "at 89° to its shortest bond (to Pu)", "isotope": "17O", "quadrupole_coupling_size_MHz": 3.21, "highest_NQR_line_MHz": 0.956}}}, "structure": {"cell": {"a": 4.325, "b": 10.953, "c": 10.678}, "sites": [["Cd", "8f", 0, 0.146, 0.0725], ["Pu", "4c", 0, 0.8231, 0.25], ["O", "4c", 0, 0.288, 0.25], ["O", "8f", 0, 0.0505, 0.6199], ["O", "8f", 0, 0.299, 0.6002]], "relaxed_in": "r²SCAN+U (U = 1 eV on Pu)", "starting_structure": "a calculated one from the Alexandria database"}, "ground_state": {"method": "r²SCAN+U", "program": "dft", "energy_above_hull_meV_per_atom": 131, "magnetic_order": "antiferromagnetic"}, "notes_on_the_results": {"notes": ["In 10²¹ V/m², Vzz comes out as −21.4 (asymmetry 0.13) at Pu. That isn't given as a value, since the f shell may be partly filled, and this calculation can't be relied on for which of its orbitals are filled.", "By Löwdin's projections, O1's p orbital along the axis of Vzz holds 1.59 electrons, and the two across it 1.67 each on average; O2's p orbital along the axis of Vzz holds 1.52 electrons, and the two across it 1.67 each on average; O3's p orbital along the axis of Vzz holds 1.75 electrons, and the two across it 1.62 each on average. These counts move charge from anions to cations, so they compare only between sites with like neighbours, and to about 0.03 electron. In our tests an imbalance of under 0.2 electron followed the gradient poorly.", "Where the asymmetry is near 1, Vzz's sign and axis say little.", "The remaining notes are on the crystal's structure and ground state.", "The ground state's moments on plutonium are the spins alone, without the orbital moments that spin–orbit coupling brings. The real moments on plutonium, and their order, may be quite different, or they may vanish.", "The electrons with a U may settle in several states, and this is the lowest that a search found in this cell.", "The ground state's band edges weren't searched for again with spin–orbit coupling, so its gap with that may be too wide."]}, "run_times": {"this_property": ["r²SCAN+U single point with electric field gradients (32 atoms, 90 k-points, spin-polarised): 79 s on 16 vCPUs (Intel Xeon).", "r²SCAN+U single point (32 atoms, 90 k-points, spin-polarised): 47 s on 16 vCPUs (Intel Xeon).", "Together these used 34 vCPU-minutes."]}}